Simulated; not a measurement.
{"formula": "Ca2MnTaO6", "space_group": "P-1", "property": "magnetic ordering temperature, exchange couplings and magnons", "method": {"name": "r²SCAN+U (U = 1.7 eV on Mn) fit to collinear orders' energies, with a classical Monte Carlo", "program": "The DFT code and UppASD 6.0.2", "known_error": "On oxides and fluorides with a U it was mostly too low, and came within a quarter of the measured ordering temperature for 7 of 9 in our first test but only 1 of 11 in a second, where it gave 0.1 to 2 times the measured one, and it was far too high for a ferromagnetic iodide."}, "notes": ["These values belong to the calculated collinear order, which may well not be the real one, and another order would have others.", "The couplings are from the energies of collinear orders, with the relaxed crystal held. 26 runs were made, in cells of up to 40 atoms. The k-meshes have 18 to 36 points.", "The model leaves out anisotropy, which can hold a collinear order against a small gain.", "The Curie–Weiss temperature is much rougher than an ordering temperature, and can have the wrong sign where couplings compete.", "A coupling's neighbours are the number of such pairs that an atom of its first site has, on average.", "With the same couplings, quantum spins S would have mean-field and Curie–Weiss temperatures (S + 1)/S times as large as these classical ones.", "With a U the couplings and magnons may still be too strong. Classical spins order too low, which can hide that in the temperature.", "An element's sites are numbered as they come in the structure.", "The values leave out spin–orbit coupling.", "The remaining notes are on the crystal's structure and ground state.", "In our tests on oxides, the gap in r²SCAN with a U missed measured ones by 0.5 eV on average, and was about as often too wide as too narrow.", "r²SCAN+U can choose the wrong magnetic order, or give one to a crystal that really has none."], "caution": "Some of these results are doubtful; see the notes after them.", "structure": {"cell": {"a": 5.494, "b": 5.646, "c": 7.575, "alpha": 89.64, "beta": 89.79, "gamma": 85.92}, "sites": [["Ca", "2i", -0.0003, 0.4499, 0.7515], ["Ca", "2i", 0.4838, 0.0511, 0.2501], ["Mn", "1a", 0, 0, 0], ["Mn", "1h", 0.5, 0.5, 0.5], ["Ta", "1b", 0, 0, 0.5], ["Ta", "1e", 0.5, 0.5, 0], ["O", "2i", 0.0893, 0.0281, 0.7539], ["O", "2i", 0.1833, 0.2791, 0.4501], ["O", "2i", 0.2172, 0.3146, 0.0436], ["O", "2i", 0.2955, 0.8009, 0.0449], ["O", "2i", 0.3033, 0.7937, 0.4541], ["O", "2i", 0.4137, 0.5292, 0.7455]], "relaxed_in": "r²SCAN+U (U = 1.7 eV on Mn)", "starting_structure": "a guess, made by putting other elements into another crystal's structure, and relaxing or resizing it with learned potentials"}, "values": {"neel_temperature_K": null, "mean_field_temperature_K": null, "curie_weiss_temperature_K": -24, "model_keeps_the_order": false, "magnon_bandwidth_meV": null, "mean_spins_with_what_they_induce_μB": {"Mn1": 4.0, "Mn2": 4.0}, "chief_couplings": [{"pair": "Mn1–Mn2", "distance_Å": 5.36, "neighbours": 2, "spins": "half opposed", "J_meV": -0.61}, {"pair": "Mn1–Mn2", "distance_Å": 5.36, "neighbours": 2, "spins": "half opposed", "J_meV": -0.52}, {"pair": "Mn1–Mn2", "distance_Å": 5.55, "neighbours": 2, "spins": "half opposed", "J_meV": -0.23}, {"pair": "Mn1–Mn2", "distance_Å": 5.58, "neighbours": 2, "spins": "half opposed", "J_meV": -0.51}, {"pair": "Mn1–Mn1", "distance_Å": 5.49, "neighbours": 2, "spins": "parallel", "J_meV": -0.14}, {"pair": "Mn1–Mn1", "distance_Å": 5.65, "neighbours": 2, "spins": "opposed", "J_meV": -0.83}, {"pair": "Mn1–Mn1", "distance_Å": 7.57, "neighbours": 2, "spins": "parallel", "J_meV": 0.8}, {"pair": "Mn1–Mn1", "distance_Å": 7.59, "neighbours": 2, "spins": "opposed", "J_meV": -1.05}, {"pair": "Mn2–Mn2", "distance_Å": 5.49, "neighbours": 2, "spins": "parallel", "J_meV": -0.25}, {"pair": "Mn2–Mn2", "distance_Å": 5.65, "neighbours": 2, "spins": "opposed", "J_meV": -0.52}, {"pair": "Mn2–Mn2", "distance_Å": 7.57, "neighbours": 2, "spins": "parallel", "J_meV": 0.7}, {"pair": "Mn2–Mn2", "distance_Å": 7.59, "neighbours": 2, "spins": "opposed", "J_meV": -1.04}]}, "ground_state": {"method": "r²SCAN+U", "program": "dft", "energy_above_hull_meV_per_atom": 0, "magnetic_order": "antiferromagnetic"}, "notes_on_the_results": {"notes": ["Some of its fitted couplings may be false, so none of these values can be relied on.", "They are fitted to E = −Σ J e·e over pairs of unit vectors, so a positive J favours parallel spins. There are 14 couplings, out to 9.3 Å, which take in those of longer bonds. Of the couplings, 2 are too small to tell from none, and taken as none. The fit has no separate term for 4 bonds within that reach, the shortest at 8.15 Å, so their couplings are either missing or taken in by others. The fit misses the energies by 0.02 meV per spin, where those energies span 5.3 meV per spin.", "All of one atom's couplings add up to: Mn1 +5.09, Mn2 +4.01 meV. In such a sum each counts as positive where it favours this order. In the model, parallel spins lie 5.3 meV per spin above this order, with the structure held.", "Cooled in UppASD, the model ends in a spiral or canted state, 0.42 meV per spin below this order. That gain is 15.6% of the cooled state's energy. In that state the Mn1–Mn2 pairs at 5.36 Å that are parallel in this order have a mean cosine of −0.07, and the Mn1–Mn2 pairs at 5.36 Å that are opposed in this order have a mean cosine of −0.08.", "In a classical Monte Carlo (UppASD) the cooled state orders at 14 K, against 21 K in mean field. Since that state isn't the collinear order that was calculated, neither of its temperatures is given as a value.", "The fit has strong couplings of opposite signs at about 7.6 Å. They may stand in for a longer bond that it lacks, in which case its ordering temperature and magnons may be far off.", "The remaining notes are on the crystal's structure and ground state.", "In rougher runs, whose k-points may differ, another magnetic order lies only 1.3 meV per Mn above the one that is given, and has a gap in r²SCAN+U that is about 0.4 eV narrower."]}, "run_times": {"this_property": ["r²SCAN+U single point, 26 runs (spin-polarised): from 6 s (20 atoms, 36 k-points) to 40 s (40 atoms, 24 k-points) on 16 vCPUs, summing to 9.1 min.", "UppASD, classical Heisenberg Monte Carlo temperature scan with the model's ground state (4 spins and 32 couplings per cell, supercells of some thousands of spins): 42 s on 16 vCPUs (AMD EPYC).", "Together these used 2.6 vCPU-hours."]}}